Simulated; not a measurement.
{"formula": "LaOs2", "space_group": "P6_3/mmc", "property": "a structure, formation energy and energy above competing phases from up to four learned potentials", "method": {"name": "a look by learned potentials, starting from the crystal as relaxed in r²SCAN", "program": "UPET 0.3.1; MACE 0.3.16; ASE 3.30", "run_in": "the learned potential PET-MAD", "as_run": ["Learned potentials relaxed the crystal again, with its symmetry kept, so the structure and all values here come from their relaxations and not from DFT's. They give no moments and no gap. This is PET-MAD's structure."], "in_general": "Up to four learned potentials, and not DFT, relax the crystal, its elements and its likeliest competing phases: PET-MAD 1.6 and PET-OMATPES, which learned r²SCAN, and PET-OMat and MACE-MPA-0, which learned PBE. The first that suits it gives the values. None has dispersion or tells magnetic orders apart. For nine in ten dense, nonmagnetic crystals, volume was within 1% of r²SCAN's, and energy above competing phases within 25 meV per atom. ASE relaxes each structure, and our own scripts compare their energies. A gas is taken as a solid, with a fixed correction to r²SCAN's gas in the potentials that learned that functional."}, "notes": ["potential | learned from | space group | volume (Å³ per atom) | formation energy (eV per atom) | height above the lowest mixture (meV per atom) | height above the formula's lowest other listed structure (meV per atom)", "Fixed settings of the potentials' relaxations of a crystal and its competing phases, unless a run says otherwise: BFGS moves the atoms and the cell together, in steps of up to 0.15 Å, until the forces are under 0.003 eV/Å or ten energies in a row lie within 0.04 meV per atom. It stops after 300 steps, or fewer in a cell of over 20 atoms, and has then settled only if its energy moved by under 2 meV per atom in the last fifth of those steps."], "values": {"volume_in_a_learned_potential_at_its_own_relaxed_structure_in_Å³_per_atom": 19.03, "formation_energy_in_a_learned_potential_at_its_own_relaxed_structures_in_eV_per_atom": -0.045, "energy_above_competing_phases_in_a_learned_potential_at_its_own_relaxed_structures_in_meV_per_atom": -43}, "structure": {"cell": {"a": 5.341, "c": 9.314}, "sites": [["La", "4f", "1/3", "2/3", 0.0651], ["Os", "2a", 0, 0, 0], ["Os", "6h", 0.831, 0.662, 0.25]], "relaxed_in": "r²SCAN", "starting_structure": "a calculated one from the Materials Project"}, "notes_on_the_results": {"notes": ["Learned potentials relaxed the crystal again, with its symmetry kept, so the structure and all values here come from their relaxations and not from DFT's. They give no moments and no gap. This is PET-MAD's structure.", "Relaxed LaOs₂: space group P6_3/mmc, 12 atoms in the primitive cell, 19.03 Å³ per atom, 15.11 g/cm³", "{\"group\": \"P6_3/mmc\", \"cell\": {\"a\": 5.448, \"c\": 8.883}, \"sites\": [[\"La\", \"4f\", \"1/3\", \"2/3\", 0.0676], [\"Os\", \"2a\", 0, 0, 0], [\"Os\", \"6h\", 0.8278, 0.6556, 0.25]]}", "Neighbours: La has 12 Os (6 at 3.17, 3 at 3.20 and 3 at 3.21 Å) and 4 La (1 at 3.24 and 3 at 3.37 Å). Os1 has 6 Os at 2.75 Å and 6 La at 3.20 Å [icosahedron]. Os2 has 6 Os (2 at 2.63, 2 at 2.75 and 2 at 2.81 Å) and 6 La (4 at 3.17 and 2 at 3.21 Å) [icosahedron].", "PET-MAD | r²SCAN | P6_3/mmc | 19.03 | −0.045 | −43 | −31", "PET-OMATPES | r²SCAN | P6_3/mmc | 19.25 | −0.118 | 26 | −28", "PET-OMat | PBE | P6_3/mmc | 19.46 | −0.061 | 22 | −22", "MACE-MPA-0 | PBE | P6_3/mmc | 19.32 | −0.073 | −38 | −24", "Each potential's energies are on its own scale. It relaxed the elements too, and the listed phases that were likeliest to compete: one compound of another formula and one other structure of this formula. In PET-MAD the energy above these competing phases is −43 meV per atom, which is the height above the mixture.", "In each potential, the lowest mixture is 67% LaOs (from OQMD, space group P6_3/mmc) and 33% elemental Os (space group P6_3/mmc), by atoms. In each potential, the formula's lowest other listed structure is LaOs₂ (from the Materials Project, space group Fd-3m).", "The two that learned r²SCAN differ by over 40 meV per atom in a height, and so do the two that learned PBE, although their atoms are arranged alike, so at least one of each pair is far off here.", "Relaxing the crystal took 10 steps in PET-MAD, 11 steps in PET-OMATPES (from PET-MAD's result), 9 steps in PET-OMat and 9 steps in MACE-MPA-0."]}, "run_times": {"this_calculation": ["The learned potentials MACE-MPA-0, PET-MAD, PET-OMat and PET-OMATPES, relaxation in each, 7 runs: from 22 s (2 atoms) to 41 s (4 atoms) on 4 vCPUs (AMD EPYC), summing to 3.6 min."]}}